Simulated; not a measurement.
{"formula": "Hf5Sn3", "space_group": "P6_3/mcm", "property": "relaxed structure and ground state", "method": {"name": "MS2", "program": "VASP 6.6.1", "in_general": "The crystal is relaxed with density functional theory in VASP, a plane-wave PAW code, using MS2, a meta-GGA functional, with spin. DFT starts from a learned potential's guess (PET-MAD or PET-OMat) where that lies near the starting structure, and from the starting structure too where the guess goes far. A few collinear magnetic orders are tried wherever a moment survives, and the relaxation keeps the starting symmetry unless such an order lowers it. All this is at 0 K, for perfectly ordered crystals, without zero-point energy, spin–orbit coupling, a Hubbard U or long-range dispersion forces. VASP gives the energies, forces and stresses, and our own optimiser moves the atoms and the cell, with the stress corrected for the finite cutoff. In our tests, runs on one structure settled in states up to 0.17 eV per atom apart, and volumes were up to 8% too small."}, "structure": {"cell": {"a": 8.346, "c": 5.647}, "sites": [["Hf", "4d", "1/3", "2/3", 0], ["Hf", "6g", 0.2443, 0, 0.25], ["Sn", "6g", 0.6066, 0, 0.25]], "relaxed_in": "MS2", "starting_structure": "a measured one from the Crystallography Open Database", "before_relaxation": {"space_group": "P6_3/mcm", "cell": {"a": 8.376, "c": 5.737}, "sites": [["Hf", "4d", "1/3", "2/3", 0], ["Hf", "6g", 0.24, 0, 0.25], ["Sn", "6g", 0.615, 0, 0.25]]}}, "values": {"volume_Å3_per_atom": 21.29, "density_g_per_cm3": 12.17, "formation_energy_eV_per_atom": -0.462, "band_gap_eV": 0.0, "magnetic_order": "none"}, "measured": ["Measured at an unlisted temperature: a = 8.376 Å and c = 5.737 Å (Monatshefte für Chemie 91, 1174, 1960; COD 1523285). The relaxed volume is 2.3% smaller. In the measured cell, the relaxed fractional coordinates put every atom within 0.07 Å of its measured place."], "notes_on_the_results": {"notes": ["Relaxed Hf₅Sn₃: space group P6_3/mcm, 16 atoms in the primitive cell, 21.29 Å³ per atom, 12.17 g/cm³", "Neighbours: Hf1 has 8 Hf (2 at 2.82 and 6 at 3.51 Å) and 6 Sn at 2.93 Å. Hf2 has 5 Sn (2 at 2.87, 1 at 3.02 and 2 at 3.09 Å) and 10 Hf (4 at 3.48, 4 at 3.51 and 2 at 3.53 Å). Sn has 9 Hf at 2.87 to 3.09 Å and 2 Sn at 3.34 Å.", "Formation energy: −0.462 eV per atom, from hcp Hf (space group P6_3/mmc) and white Sn (space group I4_1/amd; MS2 puts this form 43 meV per atom lower than grey Sn).", "Magnetism: no moments. No lower state came from starting with parallel spins.", "Band gap (MS2): none, so it is a metal. The density of states at the Fermi level, averaged over about 0.1 eV, is 0.46 per eV per atom."]}, "run_times": {"this_calculation": ["VASP, MS2 single point, 3 runs (16 atoms, light settings): from 22 min (36 k-points, spin-polarised) to 31 min (96 k-points) on 4 vCPUs, summing to 79 min.", "VASP, MS2 single point (16 atoms, 175 k-points): 7.8 min on 16 vCPUs (AMD EPYC).", "The learned potential PET-OMat, finite-difference Hessian to precondition DFT's relaxation, 2 runs (16 atoms): 12 to 18 s each on 4 vCPUs (AMD EPYC).", "VASP, MS2 relaxation, 2 runs (16 atoms): 32 min (96 k-points, 4 steps) and 34 min (175 k-points, 3 steps) on 16 vCPUs.", "VASP, MS2 single point with band energies (16 atoms, 175 k-points, bands at 68 k-points): 19 min on 16 vCPUs (Intel Xeon).", "Together these used 30 vCPU-hours."]}}